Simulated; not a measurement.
{"material": "amorphous B₂O₃ on GaAs", "family": "amorphous insulators on silicon, germanium and other cubic channels", "design": {"channel": "GaAs", "host": "B", "guest": null, "share": 0.1, "nitrogen": 0}, "what": "one periodic stack of amorphous B₂O₃ and GaAs(001), with two interfaces", "formula": "Ga48As40B66O111", "method": "A stack is periodic, with two abrupt interfaces on GaAs(001), and has no native oxide, interlayer, hydrogen or fixed charge. Both of the channel's faces end in Ga. The insulator has just enough extra anions to take the electrons of the faces' cut bonds. The insulator was melted and quenched between the faces by the learned potential PET-MAD, with every mass set to 25 u, under restraints that keep the channel whole, its back bonds free of anions, the anions apart and the film unpolarised. Then r²SCAN relaxed it for up to about eight steps at one k-point, with the channel's inner planes held, and lined up the two sides by the potentials at their atoms. The insulator's edges are medians over 6 cells of the glass alone, which PET-MAD quenched and r²SCAN relaxed. They are from PBE0 with 1/ε∞ of exact exchange, in one snapshot of PET-MAD's zero-point and 300 K vibrations. The channel's edges are HSE06's at r²SCAN's lattice, with the valence edge raised as spin–orbit coupling raises r²SCAN's. The code is our DFT code, but for the channel's lattice and spin–orbit shift and the glass's ε∞, which are VASP's.", "check_against_measurements": {"summary": "This method failed its check, against internal photoemission from one group on 12 channels and photoemission from seven groups on silicon. Between channels, a change in the insulator's conduction edge over the channel's valence edge was 0.68 eV off (root mean square), where 0.5 was allowed and predicting no change gives 0.70. A change of insulator was 0.69 eV off for electrons, against 0.64, and 0.87 for holes, against 0.92. Without silica, both were about twice as far off as predicting no change. Against internal photoemission, the conduction edges of insulators other than silica lay 0.5 eV too low on silicon, on average, and 0.5 eV too high on germanium. Barriers for holes were 0.7 eV too high on average, and Al₂O₃'s and HfO₂'s on silicon 0.9 to 2.3 eV too high. Nine of the alloy channels weren't compared, SiGe among them. The channel's gap, which the barrier for electrons subtracts, is unchecked, as are the density, the permittivity and the bonds.", "properties": {}}, "caveats": ["The potential feels no long-range field, and it sets where the ions near the interface end up, and so the interface's dipole. Melting eight pairs again in r²SCAN moved their mean barriers by up to 0.7 eV, and the standard errors leave that out.", "A stack has a gap if r²SCAN gives it over 0.3 eV at its one k-point. The others are averaged in, and the mean is unsound if they are the majority.", "By our own rule, a cell is partly crystallised if its cations' strongest Bragg peak is over half a perfect crystal's. Glassy ones have 0.15 to 0.4 of it, and some lie between.", "The hybrid's gaps of these glasses can miss those of real films by about 2 eV either way. Silica's is 9.9 eV against a measured 8.9 (Afanas'ev and Stesmans, 2000)."], "this_stack": {"electron_barrier_ev": 4.897, "hole_barrier_ev": 4.255, "r2scan_gap_at_one_k_point_ev": 1.927}, "mean_of_all_stacks": {"electron_barrier_ev": 3.927, "hole_barrier_ev": 5.225, "percent_with_a_gap": 100.0}, "partly_crystallised": false, "strongest_bragg_peak_of_the_cations": 0.158, "mean_atom_of_the_channel_faces": {"bonds_to_insulator_anions": 2.188, "bonds_to_insulator_cations": 0.062, "bonds_along_the_face": 0.0, "share_with_under_four_bonds": 0.062}, "largest_force_left_ev_angstrom": 0.227, "quench_ps": 13.8, "structure_from_learned_potential": {"lattice_angstrom": [[11.336, 0.0, 0.0], [0.0, 11.336, 0.0], [0.0, 0.0, 36.153]], "sites_fractional": [["Ga", 0.9994, 0.0055, 0.3954], ["Ga", 0.2199, 0.2373, 0.3849], ["Ga", 0.0032, 0.5092, 0.3934], ["Ga", 0.2289, 0.7301, 0.3895], ["Ga", 0.5139, 0.0242, 0.3838], ["Ga", 0.7476, 0.2413, 0.3943], ["Ga", 0.4882, 0.4821, 0.3949], ["Ga", 0.767, 0.7681, 0.391], ["As", 0.1171, 0.383, 0.3508], ["As", 0.372, 0.1331, 0.3492], ["As", 0.119, 0.8747, 0.3538], ["As", 0.3768, 0.6208, 0.3547], ["As", 0.6269, 0.3737, 0.3551], ["As", 0.8797, 0.1287, 0.3539], ["As", 0.6249, 0.8738, 0.3513], ["As", 0.8769, 0.6284, 0.3531], ["Ga", 0.9984, 0.2511, 0.3129], ["Ga", 0.2477, 0.9955, 0.3137], ["Ga", 0.0009, 0.75, 0.3132], ["Ga", 0.2527, 0.5019, 0.3135], ["Ga", 0.5051, 0.2557, 0.3127], ["Ga", 0.7529, 0.0027, 0.314], ["Ga", 0.497, 0.7478, 0.3137], ["Ga", 0.75, 0.5004, 0.315], ["As", 0.125, 0.125, 0.2744], ["As", 0.375, 0.375, 0.2744], ["As", 0.125, 0.625, 0.2744], ["As", 0.375, 0.875, 0.2744], ["As", 0.625, 0.125, 0.2744], ["As", 0.875, 0.375, 0.2744], ["As", 0.625, 0.625, 0.2744], ["As", 0.875, 0.875, 0.2744], ["Ga", 0.0, 0.0, 0.2352], ["Ga", 0.25, 0.25, 0.2352], ["Ga", 0.0, 0.5, 0.2352], ["Ga", 0.25, 0.75, 0.2352], ["Ga", 0.5, 0.0, 0.2352], ["Ga", 0.75, 0.25, 0.2352], ["Ga", 0.5, 0.5, 0.2352], ["Ga", 0.75, 0.75, 0.2352], ["As", 0.125, 0.375, 0.196], ["As", 0.375, 0.125, 0.196], ["As", 0.125, 0.875, 0.196], ["As", 0.375, 0.625, 0.196], ["As", 0.625, 0.375, 0.196], ["As", 0.875, 0.125, 0.196], ["As", 0.625, 0.875, 0.196], ["As", 0.875, 0.625, 0.196], ["Ga", 0.0, 0.25, 0.1568], ["Ga", 0.25, 0.0, 0.1568], ["Ga", 0.0, 0.75, 0.1568], ["Ga", 0.25, 0.5, 0.1568], ["Ga", 0.5, 0.25, 0.1568], ["Ga", 0.75, 0.0, 0.1568], ["Ga", 0.5, 0.75, 0.1568], ["Ga", 0.75, 0.5, 0.1568], ["As", 0.125, 0.125, 0.1176], ["As", 0.375, 0.375, 0.1176], ["As", 0.125, 0.625, 0.1176], ["As", 0.375, 0.875, 0.1176], ["As", 0.625, 0.125, 0.1176], ["As", 0.875, 0.375, 0.1176], ["As", 0.625, 0.625, 0.1176], ["As", 0.875, 0.875, 0.1176], ["Ga", 0.001, 0.9963, 0.0773], ["Ga", 0.2541, 0.2469, 0.081], ["Ga", 0.9924, 0.506, 0.0787], ["Ga", 0.2427, 0.7555, 0.0785], ["Ga", 0.5075, 0.991, 0.0808], ["Ga", 0.753, 0.2516, 0.0756], ["Ga", 0.4977, 0.5025, 0.0797], ["Ga", 0.7544, 0.7489, 0.0764], ["As", 0.1341, 0.3833, 0.0465], ["As", 0.3812, 0.1141, 0.0448], ["As", 0.1354, 0.8884, 0.0374], ["As", 0.37, 0.6255, 0.0419], ["As", 0.6165, 0.3812, 0.0391], ["As", 0.8854, 0.1255, 0.0333], ["As", 0.6252, 0.8789, 0.0367], ["As", 0.8636, 0.6148, 0.034], ["Ga", 0.0424, 0.2559, 0.0035], ["Ga", 0.286, 0.0292, 0.9902], ["Ga", 0.0064, 0.751, 0.0079], ["Ga", 0.2673, 0.4816, 0.0036], ["Ga", 0.4925, 0.2422, 0.0032], ["Ga", 0.7179, 0.0344, 0.9976], ["Ga", 0.4898, 0.7456, 0.0023], ["Ga", 0.703, 0.5037, 0.9897], ["B", 0.815, 0.4442, 0.6225], ["O", 0.0322, 0.2847, 0.5181], ["O", 0.1952, 0.0812, 0.6123], ["B", 0.3628, 0.2959, 0.4389], ["O", 0.9235, 0.4746, 0.635], ["O", 0.9334, 0.5252, 0.9367], ["O", 0.6442, 0.1125, 0.4089], ["O", 0.5751, 0.9933, 0.6999], ["O", 0.9394, 0.7236, 0.5209], ["O", 0.2241, 0.5293, 0.9583], ["O", 0.6151, 0.5397, 0.7682], ["O", 0.1602, 0.961, 0.5612], ["B", 0.7215, 0.07, 0.9135], ["O", 0.859, 0.8946, 0.4082], ["O", 0.6521, 0.7876, 0.9481], ["O", 0.9559, 0.0371, 0.6745], ["O", 0.7804, 0.2965, 0.4398], ["O", 0.5794, 0.6222, 0.98], ["B", 0.2062, 0.7057, 0.9062], ["O", 0.1304, 0.8086, 0.5188], ["B", 0.0541, 0.4613, 0.5699], ["B", 0.8453, 0.9881, 0.6774], ["O", 0.235, 0.9491, 0.9506], ["O", 0.5781, 0.8759, 0.5913], ["O", 0.7428, 0.5296, 0.608], ["O", 0.1158, 0.6133, 0.4128], ["B", 0.6675, 0.5092, 0.8005], ["O", 0.7405, 0.5947, 0.9433], ["O", 0.015, 0.8659, 0.7554], ["B", 0.2575, 0.2101, 0.7543], ["B", 0.6692, 0.2311, 0.5785], ["B", 0.6314, 0.0584, 0.673], ["O", 0.4398, 0.2678, 0.4656], ["O", 0.4311, 0.2441, 0.8345], ["B", 0.6633, 0.5655, 0.5822], ["B", 0.5053, 0.0431, 0.7266], ["O", 0.0911, 0.7497, 0.7072], ["O", 0.9576, 0.0153, 0.4486], ["B", 0.4333, 0.1505, 0.8508], ["B", 0.1135, 0.1356, 0.8001], ["O", 0.5322, 0.0187, 0.5486], ["B", 0.6422, 0.4485, 0.8626], ["B", 0.85, 0.9265, 0.4475], ["O", 0.0953, 0.7477, 0.8981], ["B", 0.811, 0.7701, 0.7052], ["B", 0.6062, 0.6441, 0.4463], ["B", 0.9584, 0.3816, 0.5162], ["O", 0.8745, 0.8306, 0.4702], ["O", 0.9667, 0.4666, 0.5435], ["O", 0.6409, 0.1815, 0.9789], ["O", 0.2229, 0.7604, 0.4399], ["O", 0.8923, 0.7145, 0.915], ["O", 0.7866, 0.9904, 0.8202], ["B", 0.1043, 0.9204, 0.5307], ["B", 0.6462, 0.0304, 0.4376], ["O", 0.3949, 0.1271, 0.6132], ["O", 0.8357, 0.875, 0.6882], ["B", 0.9895, 0.1403, 0.6572], ["O", 0.6985, 0.3105, 0.5518], ["O", 0.7508, 0.058, 0.6687], ["B", 0.8723, 0.2412, 0.9043], ["O", 0.4061, 0.9916, 0.7405], ["O", 0.3289, 0.837, 0.7027], ["O", 0.0732, 0.0335, 0.7854], ["O", 0.5495, 0.6345, 0.914], ["O", 0.5761, 0.6966, 0.4791], ["O", 0.3773, 0.3709, 0.4102], ["O", 0.2124, 0.194, 0.789], ["O", 0.562, 0.3793, 0.5058], ["O", 0.2348, 0.5923, 0.897], ["O", 0.5566, 0.2267, 0.5915], ["B", 0.0499, 0.7298, 0.5057], ["B", 0.8469, 0.7735, 0.5021], ["O", 0.0785, 0.6534, 0.4773], ["O", 0.894, 0.191, 0.8718], ["O", 0.3955, 0.8515, 0.9766], ["B", 0.524, 0.2748, 0.4926], ["O", 0.0294, 0.6422, 0.6538], ["O", 0.8772, 0.3919, 0.4891], ["O", 0.2568, 0.2317, 0.4364], ["B", 0.6317, 0.3978, 0.5365], ["O", 0.5356, 0.645, 0.6696], ["O", 0.921, 0.3381, 0.8256], ["O", 0.4167, 0.025, 0.4938], ["B", 0.8241, 0.2219, 0.6165], ["O", 0.7012, 0.6815, 0.4266], ["O", 0.6078, 0.6715, 0.5856], ["B", 0.008, 0.5581, 0.6277], ["O", 0.1839, 0.1871, 0.7251], ["B", 0.504, 0.0698, 0.5162], ["O", 0.2854, 0.1386, 0.6692], ["O", 0.1819, 0.1981, 0.9786], ["B", 0.7115, 0.253, 0.9566], ["B", 0.6371, 0.7096, 0.6701], ["O", 0.2181, 0.9245, 0.7519], ["O", 0.0371, 0.7628, 0.9601], ["O", 0.4376, 0.0483, 0.8688], ["O", 0.5455, 0.9135, 0.9064], ["O", 0.8935, 0.7231, 0.728], ["O", 0.9647, 0.3743, 0.9802], ["B", 0.2919, 0.1162, 0.6318], ["O", 0.7495, 0.3897, 0.8612], ["B", 0.8179, 0.3986, 0.8294], ["O", 0.5738, 0.4377, 0.8931], ["O", 0.5346, 0.5545, 0.4358], ["O", 0.525, 0.9841, 0.4382], ["B", 0.0087, 0.7428, 0.9242], ["B", 0.4832, 0.2499, 0.7505], ["O", 0.2933, 0.7634, 0.9254], ["O", 0.7815, 0.4674, 0.8008], ["B", 0.312, 0.7217, 0.6934], ["B", 0.5328, 0.0237, 0.8911], ["B", 0.1857, 0.1738, 0.6879], ["B", 0.9411, 0.4084, 0.9456], ["B", 0.9584, 0.2367, 0.8419], ["B", 0.0003, 0.7795, 0.7299], ["O", 0.1426, 0.0984, 0.4045], ["O", 0.6313, 0.5081, 0.5504], ["O", 0.0684, 0.5505, 0.5951], ["B", 0.1399, 0.6766, 0.446], ["O", 0.3756, 0.6347, 0.7107], ["B", 0.621, 0.7607, 0.507], ["B", 0.4792, 0.5889, 0.6984], ["B", 0.8538, 0.612, 0.9302], ["O", 0.9531, 0.412, 0.4286], ["O", 0.3642, 0.2611, 0.7494], ["O", 0.777, 0.3307, 0.6264], ["O", 0.938, 0.3295, 0.9168], ["O", 0.553, 0.3441, 0.7595], ["B", 0.1049, 0.9421, 0.763], ["O", 0.7819, 0.1851, 0.9286], ["O", 0.0529, 0.1769, 0.8305], ["B", 0.2957, 0.2399, 0.9747], ["B", 0.2886, 0.5363, 0.9266], ["O", 0.3817, 0.1592, 0.965], ["B", 0.5092, 0.1594, 0.6193], ["O", 0.3478, 0.3415, 0.9886], ["O", 0.5209, 0.4861, 0.7125], ["O", 0.3986, 0.4884, 0.9231], ["O", 0.6147, 0.1084, 0.8973], ["O", 0.7376, 0.7649, 0.517], ["O", 0.6988, 0.9884, 0.946], ["B", 0.4165, 0.0143, 0.4569], ["B", 0.8707, 0.3663, 0.4517], ["O", 0.2328, 0.6869, 0.6664], ["B", 0.3176, 0.915, 0.7311], ["O", 0.5634, 0.1706, 0.5072], ["B", 0.2152, 0.0974, 0.4386], ["B", 0.6249, 0.6643, 0.9433], ["B", 0.5601, 0.4568, 0.7468], ["O", 0.709, 0.7085, 0.7002], ["B", 0.6167, 0.7715, 0.6058], ["B", 0.794, 0.9998, 0.8537], ["O", 0.3242, 0.0284, 0.434], ["B", 0.174, 0.0725, 0.5751], ["O", 0.1517, 0.0703, 0.4704], ["O", 0.5411, 0.149, 0.7408], ["O", 0.0858, 0.1996, 0.6688], ["O", 0.7347, 0.9841, 0.456], ["B", 0.306, 0.8531, 0.9499], ["B", 0.0431, 0.0259, 0.4769], ["B", 0.109, 0.2719, 0.5475], ["O", 0.7586, 0.1596, 0.5917], ["O", 0.5683, 0.1316, 0.6506], ["O", 0.0196, 0.9846, 0.5115], ["O", 0.1643, 0.1673, 0.5523], ["O", 0.9311, 0.1838, 0.6274], ["B", 0.5511, 0.9017, 0.5555], ["O", 0.7956, 0.0011, 0.8902], ["O", 0.5416, 0.8235, 0.5273], ["B", 0.5047, 0.5232, 0.9089], ["O", 0.6649, 0.777, 0.6402], ["B", 0.1155, 0.6921, 0.6747], ["B", 0.6301, 0.8904, 0.9325], ["O", 0.6064, 0.5155, 0.8333], ["O", 0.1285, 0.3655, 0.5709], ["O", 0.7256, 0.3672, 0.9585]]}, "structure_after_r2scan": {"lattice_angstrom": [[11.336, 0.0, 0.0], [0.0, 11.336, 0.0], [0.0, 0.0, 36.153]], "sites_fractional": [["Ga", 0.9992, 0.0053, 0.3938], ["Ga", 0.221, 0.2393, 0.3843], ["Ga", 0.0005, 0.5103, 0.3918], ["Ga", 0.2291, 0.7287, 0.3889], ["Ga", 0.5104, 0.023, 0.3832], ["Ga", 0.7452, 0.2393, 0.3943], ["Ga", 0.4874, 0.4849, 0.3954], ["Ga", 0.764, 0.7673, 0.39], ["As", 0.1168, 0.3837, 0.3505], ["As", 0.3714, 0.1343, 0.3486], ["As", 0.1196, 0.8734, 0.3535], ["As", 0.3768, 0.621, 0.3542], ["As", 0.6268, 0.3752, 0.3559], ["As", 0.8783, 0.1295, 0.3537], ["As", 0.6219, 0.8736, 0.3509], ["As", 0.8759, 0.6306, 0.3522], ["Ga", 0.998, 0.251, 0.3129], ["Ga", 0.2477, 0.9954, 0.3136], ["Ga", 0.0008, 0.7503, 0.3129], ["Ga", 0.2525, 0.5015, 0.3133], ["Ga", 0.5063, 0.2571, 0.313], ["Ga", 0.7522, 0.0027, 0.3141], ["Ga", 0.4965, 0.7474, 0.3133], ["Ga", 0.7499, 0.5, 0.315], ["As", 0.125, 0.125, 0.2744], ["As", 0.375, 0.375, 0.2744], ["As", 0.125, 0.625, 0.2744], ["As", 0.375, 0.875, 0.2744], ["As", 0.625, 0.125, 0.2744], ["As", 0.875, 0.375, 0.2744], ["As", 0.625, 0.625, 0.2744], ["As", 0.875, 0.875, 0.2744], ["Ga", 0.0, 0.0, 0.2352], ["Ga", 0.25, 0.25, 0.2352], ["Ga", 0.0, 0.5, 0.2352], ["Ga", 0.25, 0.75, 0.2352], ["Ga", 0.5, 0.0, 0.2352], ["Ga", 0.75, 0.25, 0.2352], ["Ga", 0.5, 0.5, 0.2352], ["Ga", 0.75, 0.75, 0.2352], ["As", 0.125, 0.375, 0.196], ["As", 0.375, 0.125, 0.196], ["As", 0.125, 0.875, 0.196], ["As", 0.375, 0.625, 0.196], ["As", 0.625, 0.375, 0.196], ["As", 0.875, 0.125, 0.196], ["As", 0.625, 0.875, 0.196], ["As", 0.875, 0.625, 0.196], ["Ga", 0.0, 0.25, 0.1568], ["Ga", 0.25, 0.0, 0.1568], ["Ga", 0.0, 0.75, 0.1568], ["Ga", 0.25, 0.5, 0.1568], ["Ga", 0.5, 0.25, 0.1568], ["Ga", 0.75, 0.0, 0.1568], ["Ga", 0.5, 0.75, 0.1568], ["Ga", 0.75, 0.5, 0.1568], ["As", 0.125, 0.125, 0.1176], ["As", 0.375, 0.375, 0.1176], ["As", 0.125, 0.625, 0.1176], ["As", 0.375, 0.875, 0.1176], ["As", 0.625, 0.125, 0.1176], ["As", 0.875, 0.375, 0.1176], ["As", 0.625, 0.625, 0.1176], ["As", 0.875, 0.875, 0.1176], ["Ga", 0.0018, 0.9968, 0.0775], ["Ga", 0.2524, 0.2489, 0.0802], ["Ga", 0.9932, 0.5054, 0.0785], ["Ga", 0.2454, 0.7543, 0.0784], ["Ga", 0.5082, 0.9903, 0.0806], ["Ga", 0.7543, 0.25, 0.0759], ["Ga", 0.4977, 0.5015, 0.0799], ["Ga", 0.7548, 0.7483, 0.0767], ["As", 0.1324, 0.3856, 0.0439], ["As", 0.3813, 0.1142, 0.0454], ["As", 0.1392, 0.8907, 0.0376], ["As", 0.3718, 0.6238, 0.0414], ["As", 0.6175, 0.3787, 0.0402], ["As", 0.8882, 0.1257, 0.0334], ["As", 0.6268, 0.8764, 0.0369], ["As", 0.8654, 0.6157, 0.0341], ["Ga", 0.0481, 0.2492, 0.0018], ["Ga", 0.2828, 0.0316, 0.991], ["Ga", 0.0111, 0.7511, 0.0085], ["Ga", 0.2718, 0.4814, 0.0018], ["Ga", 0.4986, 0.2379, 0.0037], ["Ga", 0.7233, 0.0291, 0.9981], ["Ga", 0.4962, 0.7413, 0.0019], ["Ga", 0.7077, 0.5024, 0.992], ["B", 0.7787, 0.4631, 0.6225], ["O", 0.0108, 0.2945, 0.5126], ["O", 0.1746, 0.0967, 0.6079], ["B", 0.3683, 0.2921, 0.436], ["O", 0.8912, 0.4857, 0.6329], ["O", 0.9442, 0.5218, 0.9489], ["O", 0.6434, 0.1068, 0.4068], ["O", 0.501, 0.961, 0.6806], ["O", 0.94, 0.7233, 0.519], ["O", 0.2367, 0.5316, 0.9561], ["O", 0.5711, 0.4929, 0.7645], ["O", 0.1557, 0.9625, 0.5596], ["B", 0.736, 0.0661, 0.9143], ["O", 0.8578, 0.8935, 0.4059], ["O", 0.661, 0.7828, 0.9479], ["O", 0.8899, 0.0281, 0.6801], ["O", 0.7681, 0.2865, 0.4416], ["O", 0.5847, 0.6178, 0.9798], ["B", 0.2221, 0.7041, 0.9055], ["O", 0.1331, 0.8016, 0.5193], ["B", 0.0264, 0.46, 0.5681], ["B", 0.7765, 0.985, 0.6804], ["O", 0.2468, 0.9485, 0.9504], ["O", 0.5655, 0.8833, 0.5889], ["O", 0.7172, 0.5473, 0.6036], ["O", 0.1159, 0.6095, 0.4122], ["B", 0.6292, 0.4501, 0.7944], ["O", 0.7516, 0.5909, 0.9458], ["O", 0.9879, 0.8637, 0.753], ["B", 0.2453, 0.1795, 0.7502], ["B", 0.6569, 0.249, 0.5781], ["B", 0.5704, 0.0372, 0.6595], ["O", 0.4569, 0.2597, 0.4587], ["O", 0.4887, 0.2114, 0.8174], ["B", 0.6388, 0.5756, 0.5768], ["B", 0.4544, 0.01, 0.7117], ["O", 0.0513, 0.7907, 0.695], ["O", 0.9571, 0.0117, 0.4468], ["B", 0.4802, 0.1251, 0.8372], ["B", 0.1149, 0.1108, 0.8008], ["O", 0.498, 0.0294, 0.5501], ["B", 0.6323, 0.4115, 0.8586], ["B", 0.8491, 0.9231, 0.4453], ["O", 0.1077, 0.7396, 0.8992], ["B", 0.7711, 0.7652, 0.704], ["B", 0.5994, 0.6497, 0.4446], ["B", 0.9424, 0.3952, 0.5109], ["O", 0.8715, 0.8244, 0.4672], ["O", 0.9483, 0.4754, 0.5395], ["O", 0.6495, 0.1758, 0.9801], ["O", 0.2228, 0.7573, 0.4392], ["O", 0.9083, 0.7033, 0.9183], ["O", 0.8281, 0.999, 0.825], ["B", 0.104, 0.9145, 0.5294], ["B", 0.6453, 0.0275, 0.4363], ["O", 0.3529, 0.2006, 0.6069], ["O", 0.7527, 0.8823, 0.6975], ["B", 0.9343, 0.1319, 0.6665], ["O", 0.6968, 0.3213, 0.5506], ["O", 0.6895, 0.0472, 0.663], ["B", 0.8632, 0.2554, 0.9017], ["O", 0.3598, 0.9685, 0.7311], ["O", 0.3035, 0.7851, 0.7058], ["O", 0.074, 0.0041, 0.7903], ["O", 0.5668, 0.6235, 0.9132], ["O", 0.575, 0.7172, 0.4753], ["O", 0.3743, 0.372, 0.4083], ["O", 0.2132, 0.1636, 0.7863], ["O", 0.5681, 0.3767, 0.5004], ["O", 0.2562, 0.5932, 0.8949], ["O", 0.5387, 0.2487, 0.5854], ["B", 0.0519, 0.7253, 0.505], ["B", 0.8471, 0.7709, 0.5], ["O", 0.0802, 0.648, 0.4768], ["O", 0.9135, 0.1921, 0.8751], ["O", 0.4077, 0.8486, 0.9759], ["B", 0.5308, 0.2705, 0.4884], ["O", 0.9888, 0.6643, 0.6461], ["O", 0.871, 0.4167, 0.4819], ["O", 0.2611, 0.2294, 0.4358], ["B", 0.6278, 0.4024, 0.5326], ["O", 0.5053, 0.6434, 0.6637], ["O", 0.8852, 0.2724, 0.8146], ["O", 0.4058, 0.0341, 0.4914], ["B", 0.7797, 0.2472, 0.6272], ["O", 0.6942, 0.6712, 0.4225], ["O", 0.5791, 0.6799, 0.579], ["B", 0.9753, 0.5679, 0.6238], ["O", 0.1632, 0.1508, 0.7237], ["B", 0.488, 0.0766, 0.5157], ["O", 0.257, 0.1622, 0.6645], ["O", 0.1943, 0.1877, 0.9809], ["B", 0.7191, 0.2502, 0.9585], ["B", 0.6119, 0.6986, 0.6649], ["O", 0.1972, 0.8719, 0.7557], ["O", 0.0538, 0.7637, 0.9615], ["O", 0.4729, 0.031, 0.8586], ["O", 0.5631, 0.9046, 0.9033], ["O", 0.8701, 0.7262, 0.7209], ["O", 0.9872, 0.3206, 0.9627], ["B", 0.2613, 0.1538, 0.6267], ["O", 0.7252, 0.3336, 0.8535], ["B", 0.7801, 0.3287, 0.8193], ["O", 0.5858, 0.4242, 0.8927], ["O", 0.5214, 0.5617, 0.437], ["O", 0.5232, 0.9835, 0.438], ["B", 0.0243, 0.7361, 0.9261], ["B", 0.4642, 0.2163, 0.7357], ["O", 0.3079, 0.766, 0.9237], ["O", 0.7307, 0.385, 0.7898], ["B", 0.276, 0.6769, 0.6922], ["B", 0.557, 0.0112, 0.8856], ["B", 0.1569, 0.1555, 0.6861], ["B", 0.9396, 0.4035, 0.9412], ["B", 0.9524, 0.2097, 0.8388], ["B", 0.9699, 0.7949, 0.7229], ["O", 0.1417, 0.1003, 0.4029], ["O", 0.6149, 0.5139, 0.5452], ["O", 0.0427, 0.5485, 0.5933], ["B", 0.1407, 0.6727, 0.4454], ["O", 0.3465, 0.5827, 0.7008], ["B", 0.6244, 0.7756, 0.5039], ["B", 0.4596, 0.5672, 0.6896], ["B", 0.8674, 0.6066, 0.9359], ["O", 0.9208, 0.4017, 0.4176], ["O", 0.3479, 0.2355, 0.7423], ["O", 0.7276, 0.3579, 0.6309], ["O", 0.8887, 0.3692, 0.9083], ["O", 0.5438, 0.3047, 0.7382], ["B", 0.0894, 0.9155, 0.7654], ["O", 0.7863, 0.1881, 0.9285], ["O", 0.0586, 0.1662, 0.8296], ["B", 0.3055, 0.2373, 0.9753], ["B", 0.3042, 0.5346, 0.9248], ["O", 0.3933, 0.1603, 0.9653], ["B", 0.4718, 0.1843, 0.6098], ["O", 0.3515, 0.3406, 0.9895], ["O", 0.5223, 0.4731, 0.7012], ["O", 0.4123, 0.4819, 0.9222], ["O", 0.6354, 0.0976, 0.8933], ["O", 0.7384, 0.762, 0.5154], ["O", 0.7038, 0.9856, 0.9463], ["B", 0.4131, 0.0148, 0.455], ["B", 0.8544, 0.3683, 0.4473], ["O", 0.1831, 0.6543, 0.6691], ["B", 0.2851, 0.8734, 0.7302], ["O", 0.5602, 0.169, 0.5069], ["B", 0.2149, 0.0935, 0.4364], ["B", 0.6355, 0.6585, 0.9435], ["B", 0.5436, 0.4235, 0.7347], ["O", 0.6857, 0.6855, 0.6944], ["B", 0.5958, 0.7743, 0.6016], ["B", 0.8281, 0.998, 0.8586], ["O", 0.323, 0.0242, 0.4308], ["B", 0.1537, 0.0777, 0.5713], ["O", 0.1521, 0.0645, 0.4683], ["O", 0.5085, 0.1104, 0.7241], ["O", 0.0502, 0.1571, 0.6698], ["O", 0.7345, 0.981, 0.4543], ["B", 0.3188, 0.8531, 0.9494], ["B", 0.0437, 0.0191, 0.4747], ["B", 0.0769, 0.2716, 0.5439], ["O", 0.7391, 0.1838, 0.5977], ["O", 0.5153, 0.11, 0.6355], ["O", 0.0196, 0.9729, 0.5085], ["O", 0.1272, 0.1639, 0.5465], ["O", 0.8692, 0.2151, 0.649], ["B", 0.5402, 0.9167, 0.5537], ["O", 0.8215, 0.9969, 0.8949], ["O", 0.5535, 0.8535, 0.5222], ["B", 0.52, 0.5133, 0.9083], ["O", 0.6434, 0.7695, 0.6361], ["B", 0.0734, 0.704, 0.6695], ["B", 0.64, 0.8851, 0.9318], ["O", 0.5892, 0.4752, 0.8294], ["O", 0.0896, 0.3567, 0.5707], ["O", 0.7318, 0.3636, 0.9629]]}, "definitions": "The barrier for holes is the channel's valence edge less the insulator's, and that for electrons is the insulator's conduction edge less the channel's. By our own rule, the glass's valence edge passes over one filled level for every 20 anions, which in oxides usually puts it 0.2 to 0.7 eV under the highest, and with nitrogen can put it further. Its conduction edge passes over up to as many empty levels that are spread over fewer than ten atoms.", "run_times": ["r²SCAN and HSE06 on the channel's crystal in our DFT code (8 atoms): 46 s on 16 vCPUs (Intel Xeon).", "melt, quench and vibrations of the glass with PET-MAD, 6 runs (130 atoms): 1,594 to 1,760 s each on 4 vCPUs (Intel Xeon).", "r²SCAN relaxation of the glass in our DFT code, 6 runs (130 atoms): 505 to 1,236 s each on 16 vCPUs (AMD EPYC, Intel Xeon).", "levels of the glass in our DFT code, once with HSE06 and twice with dielectric-dependent PBE0, 6 runs (130 atoms): 222 to 370 s each on 16 vCPUs (AMD EPYC, Intel Xeon).", "melt and quench of the insulator on the channel with PET-MAD, 9 runs (265 atoms): 670 to 4,117 s each on 16 vCPUs (AMD EPYC, Intel Xeon).", "r²SCAN relaxation of the stack in our DFT code, 9 runs (265 atoms): 234 to 648 s each on 16 vCPUs (AMD EPYC, Intel Xeon).", "melt and quench of the insulator on the channel with PET-MAD, with no result as it passed its time limit: 21,604 s on 16 vCPUs (AMD EPYC)."]}